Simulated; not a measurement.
{"formula": "K4InBr4Cl", "space_group": "I4/m", "property": "relaxed structure and formation energy", "method": {"name": "r²SCAN+rVV10", "program": "dft", "known_error": "On compounds with a large volume per atom in our tests, it missed measured formation enthalpies by 0.06 eV per atom and volumes by 1.7% on average. Its competing phases and elements may have used any of our builds. Put on one zero, their energies agreed within 0.13 meV per atom in nine of ten, but about one magnetic run in fifty ended in another state."}, "notes": ["A learned potential took the relaxation's first steps, and DFT finished it. No distortion of lower symmetry was looked for, except any that an order of spins or orbitals brings, so the crystal may be unstable against one.", "The hull is built from a list of measured and predicted phases of these elements, in the same method. Most of those were relaxed by a learned potential and then loosely by DFT, which in a few left the potential's cell as it was.", "The formation energy is relative to bcc K, fcc In, solid Br₂ and Cl₂ molecules.", "Our list of phases has no other structure of this formula, so none was compared.", "The gap of a halide in r²SCAN+rVV10 is typically 25 to 35% too narrow, by our tests."], "values": {"formation_energy_eV_per_atom": -1.772, "energy_above_hull_meV_per_atom": 24, "cohesive_energy_eV_per_atom": 3.13, "band_gap_eV": 3.35, "gap_is_direct": false, "least_direct_gap_eV": 3.37, "density_g_per_cm3": 3.04, "volume_Å3_per_atom": 34.17, "magnetic_order": "none", "dimensions_of_bonding": 3, "is_polar": false, "nearest_neighbours_Å": {"K–Cl": 3.15, "K–Br": 3.24, "In–Cl": 3.25}, "neighbours": {"K": "1 Cl at 3.15 Å and 5 Br at 3.24 to 3.30 Å [KClBr₅ octahedron]", "In": "2 Cl at 3.25 Å and 4 Br at 3.26 Å [InCl₂Br₄ octahedron]", "Br": "5 K at 3.24 to 3.30 Å and 1 In at 3.26 Å", "Cl": "4 K at 3.15 Å and 2 In at 3.25 Å"}, "lowest_mixture_of_other_formulas": [{"formula": "KBr", "space_group": "Fm-3m", "share_of_atoms": 0.7, "formation_energy_eV_per_atom": -1.979, "structure_is_from": "the Materials Project"}, {"formula": "K3InCl6", "space_group": "P2_1/c", "share_of_atoms": 0.167, "formation_energy_eV_per_atom": -2.017, "structure_is_from": "the Materials Project"}, {"formula": "InBr", "space_group": "Cmcm", "share_of_atoms": 0.1, "formation_energy_eV_per_atom": -0.741, "structure_is_from": "the Materials Project"}, {"formula": "In", "share_of_atoms": 0.033}], "energy_above_that_mixture_meV_per_atom": 24}, "structure": {"cell": {"a": 10.257, "c": 6.495}, "sites": [["K", "8h", 0.2092, 0.4012, 0], ["In", "2a", 0, 0, 0], ["Br", "8h", 0.0976, 0.6972, 0], ["Cl", "2b", 0, 0, 0.5]], "relaxed_in": "r²SCAN+rVV10", "before_relaxation": {"source": "a calculated one, made by putting other elements into a structure from the Materials Project or the Crystallography Open Database and relaxing it with the learned potential PET-OMat", "space_group": "I4/m", "cell": {"a": 10.511, "c": 6.661}, "sites": [["K", "8h", 0.2086, 0.4026, 0], ["In", "2a", 0, 0, 0], ["Br", "8h", 0.0974, 0.6998, 0], ["Cl", "2b", 0, 0, 0.5]]}}, "notes_on_the_results": {"notes": ["Through its 4 Br and 2 Cl, In shares corners with 2 In (In–Cl–In 180°). That count leaves out K.", "No moments survive from a start with parallel spins.", "The band gap is indirect, from the zone-boundary point k = (0.5, 0.5, 0.5) to the zone-boundary point k = (0.5, 0, 0.5). The least direct gap lies at the zone-boundary point k = (0.5, 0.5, 0.5). Here k is in the reciprocal axes of the conventional cell."]}, "run_times": {"relaxation_and_ground_state": ["The learned potential PET-MAD, first guess at the structure, which DFT may not use (10 atoms): 12 s on 4 vCPUs (AMD EPYC).", "r²SCAN+rVV10 single point (10 atoms, 32 k-points, spin-polarised): 7 s on 4 vCPUs (AMD EPYC).", "r²SCAN+rVV10 relaxation, 2 runs (10 atoms): 9 s (108 k-points, 2 steps) and 10 s (32 k-points, 6 steps) on 4 vCPUs.", "r²SCAN+rVV10 single point with band energies, 2 runs (10 atoms, 32 k-points): 11 s (bands at 38 k-points) and 13 s (bands at 30 k-points) on 4 vCPUs (AMD EPYC).", "Together these used 4.1 vCPU-minutes."]}}